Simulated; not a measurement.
{"formula": "NH4In(HPO3)2", "space_group": "P6_3mc", "property": "surface energy and band edges", "of": {"face": "(1 0 -1 1)", "terminations": ["3 H, with N (out of NH) at 0.34 Å, O at 0.89 Å, O (out of NO3) at 1.03 Å, H (out of HO) at 1.36 Å, P at 2.43 Å, P at 2.55 Å, H2O4 (out of H2O5) at 3.00 Å and In at 3.45 Å beneath it as cut", "O (out of H2O5), with H at 0.76 Å, P at 1.24 Å, 2 H at 1.40 Å, O (out of HO) at 1.64 Å, NO2 (out of NO3) at 2.04 Å, 2 H at 2.34 Å, H (out of NH) at 2.76 Å, P at 2.85 Å and In at 3.30 Å beneath it as cut"]}, "method": {"name": "r²SCAN+rVV10 on a slab", "program": "dft"}, "notes": ["The cut isn't flat, but goes round some atoms.", "The cut breaks 5.3 In–O (2.11 to 2.15 Å) bonds per nm², besides 9.3 H···O (2.20 to 2.31 Å) hydrogen bonds, for the two new faces together.", "The slab's two sides differ, so its energy and stress are their means, and any pair of numbers is in the order of the terminations.", "The slab is bare and stoichiometric. A learned potential (PET-OMat) chose its cut.", "The remaining notes are on the crystal's structure and ground state.", "The gap in r²SCAN+rVV10 is typically 20 to 30% too narrow, by our tests."], "caution": "Some of these results are doubtful; see the notes after them.", "values": {"mean_surface_energy_J_per_m2": null, "ionisation_energy_eV": null, "electron_affinity_eV": null}, "structure": {"cell": {"a": 5.456, "c": 13.004}, "sites": [["N", "2b", "1/3", "2/3", 0], ["H", "2a", 0, 0, 0.2439], ["H", "2b", "1/3", "2/3", 0.4384], ["H", "2b", "1/3", "2/3", 0.9214], ["H", "6c", 0.4354, 0.5646, 0.0266], ["In", "2b", "1/3", "2/3", 0.7013], ["P", "2a", 0, 0, 0.1364], ["P", "2b", "1/3", "2/3", 0.3307], ["O", "6c", 0.1542, 0.8458, 0.5996], ["O", "6c", 0.4886, 0.5114, 0.2998]], "relaxed_in": "r²SCAN+rVV10", "starting_structure": "a measured one from the Crystallography Open Database", "slab": {"atoms": 160, "thickness_A": 22.2, "surface_cell": {"a": 5.46, "b": 14.1, "gamma": 78.8}}}, "ground_state": {"method": "r²SCAN+rVV10", "program": "dft", "energy_above_hull_meV_per_atom": 12, "magnetic_order": "none"}, "notes_on_the_results": {"notes": ["As cut, the slab has an electric field inside, from a polar cut or from charge that passes between its sides, and it wasn't relaxed. Another termination of this face needn't have one. Such a field tilts a slab's levels, and makes its energy depend on its thickness. So its figures are unreliable, and none is given as a value."], "on_the_method": {"known_error": "None applies, since it gives no value."}}, "run_times": {"this_property": ["The learned potential PET-OMat, first guess at the structure, which DFT may not use (32 atoms): 9 s on 4 vCPUs (Intel Xeon).", "The learned potential PET-OMat, screening and relaxations of candidate slabs, 8 runs: from 5.1 min (at most 128 atoms, 1 face) to 28 min (at most 200 atoms, 5 faces) on 16 vCPUs (AMD EPYC), summing to 1.8 h.", "r²SCAN+rVV10 single point, 22 runs: from 14 s (96 atoms, 3 k-points, cell with vacuum) to 7.4 min (192 atoms, 30 k-points, cell with vacuum) on 16 vCPUs (AMD EPYC), summing to 47 min.", "r²SCAN+rVV10 single point, 6 runs (32 atoms): from 12 s (54 k-points) to 44 s (64 k-points) on 4 vCPUs, summing to 3.0 min.", "r²SCAN+rVV10 relaxation in a fixed cell, 6 runs (cell with vacuum): from 42 s (96 atoms, 6 k-points, 8 steps) to 2.4 min (192 atoms, 4 k-points, 11 steps) on 16 vCPUs (AMD EPYC), summing to 8.7 min.", "r²SCAN+rVV10 single point with band energies, 3 runs (cell with vacuum): from 2.1 min (160 atoms, 8 k-points, bands at 18 k-points) to 2.7 min (192 atoms, 6 k-points, bands at 12 k-points) on 16 vCPUs (AMD EPYC), summing to 7.2 min.", "r²SCAN+rVV10 single point with band energies (32 atoms, 32 k-points, bands at 1 k-point): 13 s on 4 vCPUs (AMD EPYC).", "HSE06 single point (32 atoms, 32 k-points): 26 s on 16 vCPUs (AMD EPYC).", "HSE06 single point, 2 runs (96 atoms, 3 k-points, cell with vacuum): 76 to 89 s each on 16 vCPUs (AMD EPYC).", "Together these used 47 vCPU-hours.", "These runs were for 8 cuts of its faces together."]}}